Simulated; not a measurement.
{"formula": "Ag2SiTe2Se", "space_group": "Cmc2_1", "property": "band gap", "method": {"name": "HSE06, without phonons or spin–orbit coupling, but for the values that name the coupling", "program": "dft", "known_error": "In our tests on 80 compounds of Cu or Ag, HSE06 missed the measured gap by 0.35 eV on average, and was usually too narrow."}, "notes": ["HSE06's band edges were sought on its k-mesh, at points where the ground state's bands lie at or near their edges, and where its own levels pointed to a narrower gap. So a place that symmetry doesn't fix is usually taken from those bands, and is only rough.", "The change that spin–orbit coupling makes to the gap is from HSE06 made self-consistent with it.", "Coordinates of k are in the reciprocal axes of the conventional cell."], "structure": {"cell": {"a": 13.035, "b": 7.463, "c": 6.873}, "sites": [["Ag", "8b", 0.1475, 0.1585, 0], ["Si", "4a", 0, 0.355, 0.4885], ["Te", "8b", 0.1591, 0.1973, 0.3965], ["Se", "4a", 0, 0.3593, 0.8442]], "relaxed_in": "r²SCAN+rVV10", "starting_structure": "a calculated one from the Alexandria database"}, "values": {"band_gap_eV": 1.11, "gap_type": "indirect", "valence_top_at": "near k = (1, 0.2, 0)", "conduction_bottom_at": "Γ", "least_direct_gap_eV": 1.46, "least_direct_gap_at": "Γ", "band_gap_with_spin_orbit_eV": 1.04, "least_direct_gap_with_spin_orbit_eV": 1.27}, "ground_state": {"method": "r²SCAN+rVV10", "program": "dft", "energy_above_hull_meV_per_atom": 69, "band_gap_eV": 0.66, "band_gap_with_spin_orbit_eV": 0.61, "magnetic_order": "none"}, "run_times": {"this_property": ["HSE06 single point with band energies, 2 runs (12 atoms): 26 s (3×3×3 k-mesh, bands at 1 k-point) and 78 s (48 k-points, bands at 7 k-points) on 16 vCPUs (AMD EPYC).", "HSE06 single point (12 atoms, 48 k-points): 2.3 min on 16 vCPUs (AMD EPYC).", "HSE06+SOC single point with band energies (12 atoms, 3×3×3 k-mesh, bands at 1 k-point): 2.5 min on 32 vCPUs (AMD EPYC).", "Together these used 2.4 vCPU-hours."]}}